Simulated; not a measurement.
{"formula": "Ho2S3", "space_group": "Pnma", "property": "band gap under pressure", "method": {"name": "r²SCAN, from cells of slightly less and more volume with the shape and atoms relaxed, at 0 K", "program": "our DFT code", "known_error": "In our tests of r²SCAN on nine mostly stiff crystals without moments, the gap's dE/d ln V was on average 1.0 eV from the measured one and its dE/dP 7 meV per GPa, though a soft crystal's error per GPa can be many times that; none of those tests used our PAW files with 4f in the core."}, "notes": ["With 4f held in the core, the band edges are those of the other electrons, and the real crystal may have a 4f level between them.", "The remaining notes are on the crystal's structure and ground state.", "A real form can lie above another if it is made at high pressure or temperature. DFT can also misrank two forms, as r²SCAN puts rutile above anatase, and hcp Co above bcc.", "Ho is calculated as trivalent, with its 4f electrons held in the core, so their moment and levels are left out. Its PAW file is pslibrary's, regenerated with an added f projector that was set by agreement with VASP."], "caution": "The crystal's structure or ground state is in some doubt; see the notes after the results.", "values": {"gap_slope_with_pressure_meV_per_GPa": -40.8, "gap_slope_with_log_volume_eV": 3.52, "least_direct_gap_slope_with_log_volume_eV": 3.52, "hydrostatic_bulk_modulus_GPa": 86.3}, "structure": {"cell": {"a": 10.563, "b": 3.839, "c": 10.436}, "sites": [["Ho", "4c", 0.0103, 0.25, 0.1867], ["Ho", "4c", 0.1918, 0.25, 0.5039], ["S", "4c", 0.119, 0.25, 0.9443], ["S", "4c", 0.273, 0.25, 0.1949], ["S", "4c", 0.4539, 0.25, 0.873]], "relaxed_in": "r²SCAN", "starting_structure": "a calculated one from the Materials Project"}, "ground_state": {"method": "r²SCAN", "program": "our DFT code", "energy_above_hull_meV_per_atom": 14, "band_gap_eV": 0.91, "magnetic_order_without_4f_moments": "none"}, "notes_on_the_results": {"notes": ["With 2% less and more volume (steps of 0.02 in ln V), and the shape and atoms relaxed, the pressure changes by +1.81 and −1.64 GPa, which is a bulk modulus of 86.3 GPa. Each 1% of volume changes a by 0.24%, b by 0.28% and c by 0.48%.", "The r²SCAN gap changes by −69 meV when squeezed and by +71 meV when stretched, so dE/d ln V is 3.52 eV and dE/dP is −40.8 meV per GPa.", "The gap stays direct, so the least direct gap has nearly the same slope.", "The remaining notes are on the crystal's structure and ground state.", "The crystal lies 14 meV per atom above another structure of this formula, one built by analogy with a form of Tm₂S₃, in space group Ia-3.", "At its size, the gap in r²SCAN is typically 20 to 40% too narrow, by our tests, and can be under half the real one."]}, "run_times": {"this_property": ["Our DFT code, r²SCAN relaxation in a fixed cell, 6 runs (20 atoms, 90 k-points): from 14 s (2 steps) to 31 s (4 steps) on 16 vCPUs (AMD EPYC), summing to 2.0 min.", "Our DFT code, r²SCAN single point with band energies, 3 runs (20 atoms, 72 k-points, bands at 24 k-points): 10 to 12 s each on 16 vCPUs (AMD EPYC), summing to 33 s.", "Together these used 41 vCPU-minutes."]}}